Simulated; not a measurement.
{"formula": "BiCuW2O8", "space_group": "P-1", "property": "Pockels effect", "method": {"name": "the symmetry of the structure as r²SCAN relaxed it, within 0.03 Å", "program": "dft", "known_error": "It is exact for that structure, but the relaxation can lose a weak distortion, and can't find one that the starting structure's symmetry forbids."}, "notes": ["The values leave out spin–orbit coupling.", "The remaining notes are on the crystal's structure and ground state.", "A measured crystal that otherwise matches it is reported with a distortion to a lower symmetry, which the calculated one lacks.", "r²SCAN binds monovalent Cu in oxides too weakly against divalent Cu and the metal, by about 0.1 eV for each Cu atom in our test against measurement. So it makes Cu₂O unstable against CuO and Cu, though the real one is stable.", "r²SCAN puts Cu's and Ag's filled d levels too high, so such a compound's gap is typically 0.8 to 1.5 eV too narrow, and can close.", "With spin–orbit coupling a gap in r²SCAN is usually too narrow, so it needn't be nearer the real one than the gap without."], "structure": {"cell": {"a": 5.01, "b": 6.052, "c": 6.161, "alpha": 109.45, "beta": 92.08, "gamma": 112.49}, "sites": [["Bi", "1a", 0, 0, 0], ["Cu", "1f", 0.5, 0, 0.5], ["W", "2i", 0.2443, 0.4767, 0.6667], ["O", "2i", 0.003, 0.254, 0.7759], ["O", "2i", 0.032, 0.6899, 0.6623], ["O", "2i", 0.4608, 0.2968, 0.5227], ["O", "2i", 0.4965, 0.7255, 0.9244]], "relaxed_in": "r²SCAN", "starting_structure": "a measured one from the Crystallography Open Database"}, "values": {"largest_r_pm_per_V": 0.0, "largest_n3r_pm_per_V": 0.0, "largest_n3r_over_the_permittivity_along_the_field_pm_per_V": 0.0}, "ground_state": {"method": "r²SCAN", "program": "dft", "energy_above_hull_meV_per_atom": 28, "magnetic_order": "none"}, "notes_on_the_results": {"notes": ["It is zero, since the crystal has an inversion centre.", "The remaining notes are on the crystal's structure and ground state.", "The crystal's relaxation began in space group P1 with 12 atoms in the primitive cell, and ended within 0.03 Å of the higher symmetry of space group P-1."]}}